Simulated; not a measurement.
{"formula": "Li3Ga2", "space_group": "R-3m", "property": "surface energy and work function", "of": {"face": "(0 1 -1 2)", "termination": "half a plane of Li, with Li at 0.63 Å and Ga at 1.31 Å beneath it as cut"}, "method": {"name": "r²SCAN on a slab", "program": "dft", "known_error": "In our r²SCAN tests, work functions were 0.2 eV too low on average and up to 0.7 (37 faces of 16 crystals), and five elements' mean surface energies within 21% of measurement; compounds' are untested."}, "notes": ["The surface stress is rough: in our test on one face of a metal, it went from 0.8 to 1.9 N/m with the mesh and the thickness.", "The cut leaves half of one plane on each side, and a face that ends in a whole plane can have very different values.", "The cut breaks 44.2 Li–Ga (2.65 to 3.11 Å), 22.1 Li–Li (2.65 to 3.16 Å) and 4.4 Ga–Ga (2.65 Å) bonds per nm², for the two new faces together.", "The slab is bare and stoichiometric. A learned potential (PET-OMat) chose its cut and starting positions, from which r²SCAN relaxed it. A reconstruction may have been missed, and no other thickness was tried."], "structure": {"cell": {"a": 4.321, "c": 13.802}, "sites": [["Li", "3a", 0, 0, 0], ["Li", "6c", 0, 0, 0.4039], ["Ga", "6c", 0, 0, 0.199]], "relaxed_in": "r²SCAN", "starting_structure": "a measured one from the Crystallography Open Database", "slab": {"atoms": 50, "thickness_A": 16.4, "surface_cell": {"a": 5.23, "b": 8.64, "gamma": 90.0}}}, "values": {"surface_energy_J_per_m2": 0.79, "work_function_eV": 2.97, "tensile_surface_stress_averaged_over_directions_N_per_m": 0.5, "outer_atoms_move_out_from_slab_middle_A": {"Li": -0.2}}, "ground_state": {"method": "r²SCAN", "program": "dft", "energy_above_hull_meV_per_atom": 0, "magnetic_order": "none"}, "notes_on_the_results": {"notes": ["Another cut of this face gives 0.8 J/m², as the mean of its two sides."]}, "run_times": {"this_property": ["The learned potential PET-OMat, first guess at the structure, which DFT may not use (5 atoms): 9 s on 4 vCPUs (AMD EPYC).", "The learned potential PET-OMat, screening and relaxations of candidate slabs, 3 runs (at most 112 atoms): from 30 s (1 face) to 2.3 min (15 faces) on 16 vCPUs (AMD EPYC), summing to 3.6 min.", "r²SCAN relaxation in a fixed cell, 5 runs (cell with vacuum): from 9 s (15 atoms, 81 k-points, 4 steps) to 53 s (50 atoms, 35 k-points, 4 steps) on 16 vCPUs (AMD EPYC), summing to 2.1 min.", "r²SCAN single point, 4 runs: from 15 s (15 atoms, 169 k-points, cell with vacuum) to 29 s (5 atoms, 2,860 k-points) on 4 vCPUs (AMD EPYC), summing to 89 s.", "r²SCAN single point, 6 runs: from 15 s (20 atoms, 169 k-points, cell with vacuum) to 72 s (50 atoms, 77 k-points, cell with vacuum) on 16 vCPUs (AMD EPYC), summing to 3.1 min.", "Together these used 2.5 vCPU-hours.", "These runs were for 5 cuts of its faces together."]}}